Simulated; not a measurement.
{"formula": "K3Na3CdBr8", "space_group": "R-3m", "property": "orbital make-up of the electronic states", "method": {"name": "r²SCAN+rVV10, with Löwdin's projections of the states", "program": "our DFT code", "known_error": "In our tests on 61 crystals, our DFT code and VASP agreed within 0.05 eV on a centre and 1 point on a share nine times in ten, but another choice of orbitals often changes a share by 10 to 60% of itself, and typically moves a centre by 0.1 eV, or by 0.3 for an early metal's d and 0.7 for a metal's p."}, "notes": ["Our DFT code projects the states on free atoms' orbitals, made orthogonal by Löwdin's method, and our own script averages over energy, so counts and shares are approximate.", "A shell's centre is the mean energy of the middle 80% of its filled states, over all its element's atoms, and its marks are the means around their 10% and 90% points. Its count includes its share of the bonds, so a formally empty shell has one too.", "In our tests against measurement (in arXiv:1505.05245 and arXiv:2007.11150), r²SCAN put the d states of Zn and Cd 1.6 to 3.2 eV too high.", "Energies are from the valence-band top, and states are counted down to −17 eV. A shell may have gaps between its marks, so its centre is a mean and needn't be a level. Weight in a distant band can pull a mark far out, and the centre too.", "The shares of the highest filled and the lowest empty state are means over any states that are degenerate with them. Those within 0.3 eV can differ, since a flatter band nearby can outweigh that state.", "These states are calculated without spin–orbit coupling, which would split Br 4p.", "The remaining notes are on the crystal's structure and ground state.", "The gap of a halide in r²SCAN+rVV10 is typically 25 to 35% too narrow, by our tests."], "caution": "Some of these results are doubtful; see the notes after them.", "values": {"filled_shells": {"K 3p": {"electrons_per_atom": 6.0, "centre_eV": -11.66, "lower_mark_eV": -11.8, "upper_mark_eV": -11.6}, "Cd 4d": {"electrons_per_atom": 10.0, "centre_eV": -6.66, "lower_mark_eV": -6.7, "upper_mark_eV": -6.6}, "Br 4p": {"electrons_per_atom": 5.7, "centre_eV": -0.86, "lower_mark_eV": -1.8, "upper_mark_eV": -0.2}}, "shares_within_0.3_eV_of_the_valence_band_top_percent": {"Br 4p": 97, "Cd 4d": 2, "the rest": 1}, "shares_within_0.3_eV_of_the_conduction_band_bottom_percent": {"Br 4p": 20, "the rest": 80}, "shares_of_the_highest_filled_state_percent": {"Br 4p": 96, "Cd 4d": 4}, "shares_of_the_lowest_empty_state_percent": {"Br 4p": 17, "the rest": 83}}, "structure": {"cell": {"a": 8.537, "c": 22.303}, "sites": [["K", "9d", 0.5, 0, 0.5], ["Na", "9e", 0.5, 0, 0], ["Cd", "3a", 0, 0, 0], ["Br", "6c", 0, 0, 0.2593], ["Br", "18h", 0.158, 0.842, 0.0702]], "relaxed_in": "r²SCAN+rVV10", "starting_structure": "a calculated one from the Alexandria database"}, "ground_state": {"method": "r²SCAN+rVV10", "program": "our DFT code", "energy_above_hull_meV_per_atom": 22, "magnetic_order": "none"}, "notes_on_the_results": {"notes": ["The highest energy at which K 3p holds most of the states is −11.46 eV, and the next band begins 4.70 eV above that.", "The rest of the states lies in shells that aren't named, such as most elements' outer s, or in no orbital, as between the atoms. At the conduction-band bottom it is so large that the named shells are a poor description. Most metals' empty p shells aren't projected on, so their neighbours' counts and shares take in part of that weight."]}, "run_times": {"this_property": ["Our DFT code, r²SCAN+rVV10 single point with density of states (15 atoms, 4×4×4 k-mesh, 8×8×8 k-mesh for the density of states): 49 s on 16 vCPUs (Intel Xeon)."]}}